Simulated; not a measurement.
{"material": "ZrO2 with La on 6.25% of the cation sites and Nb on 6.25% of the cation sites, as a (001) film at 0% biaxial strain", "series": ["Fluorite oxides with 2 La on cation sites and 2 Nb on cation sites, in a cell of 32 formula units, as a (001) film at 0% strain: the host changes", "ZrO2 with 2 X on cation sites and 2 Nb on cation sites, in a cell of 32 formula units, as a (001) film at 0% strain: the element X changes", "ZrO2 with 2 La on cation sites and 2 Nb on cation sites, in a cell of 32 formula units, as a (001) film: the strain changes"], "method": "Plane-wave PAW DFT in our DFT code, with static nuclei, in a neutral periodic cell of 32 formula units, Zr28La2Nb2O64. Structures were searched with the learned potential PET-MAD, which also proposed the steps, and relaxed on r²SCAN+rVV10's forces at the k-point (¼, ¼, ¼). Values in r²SCAN, PBEsol and LDA are each relaxed again in that functional, on its own lattice, and HSE06's are single points on the r²SCAN+rVV10 structures. Energies, gaps and charges are taken on four k-points that include Γ, after a search for lower electronic states, which also tries spin in the main method, and in the others if the gap is narrow. A gap is between the last filled and the first empty level there, a defect's included. The smooth cutoff is centred at 570 eV, or 510 eV in HSE06. The film is a bulk cell with no surfaces, whose plane is held at this strain from the same composition's stress-free polar phase (positive is tensile). It can stretch and shear out of that plane. The polar phase's long axis is a, its polar and spacer layers alternate along b, and its polar axis is c. Space groups are those of the pure oxides. Each phase was tested for a plateau by relaxing its atoms further, towards 0.001 eV/Å, and then its cell if they moved, and any fall of over 0.5 meV per formula unit was kept. The cations are in one fixed quasi-random arrangement. Coordinations are Hoppe's effective ones, with their weighted bond lengths. The search for the tetragonal phase leans against forms in which Hf and Zr lose their eighth bond, and of two searches for a sevenfold phase, one that keeps it whole is preferred to one that half collapses. Each rival phase is clamped to the same plane, in the lowest of the orientations that fit it best. The polar phase has the film's named orientation, and is listed again in its own lowest one, which is the fair match for its rivals. Lattices are in the first one's axes. The orientations that are tried follow the pure phase's shape and symmetry, so with dopants or vacancies an untried one can lie lower. The other methods keep the main one's orientations, which needn't be their lowest, as the functionals differ in how far they favour a denser one. A phase that wasn't found may last in an orientation that fits less well. Two cells' levels are lined up by the mean electrostatic potential at their O atoms. There is no vibrational, surface or interface energy.", "known_errors": ["The checks against measurements give mean differences, for r²SCAN+rVV10 unless another method is named. Our marks were set beforehand. A value's is in brackets, and changes between compositions or stresses have to be within 50% of their size, with 80% going the right way.", "The polar phase's lattice constants, against measured ones of HfO2 with Ce, Y or Zr and of ZrO2: 0.6% off on 16 values (mark 1%). This met our marks.", "The HSE06 gap, against a film of Hf0.5Zr0.5O2: 6% too high on 1 value (mark 10%). This met our marks.", "The tetragonal phase's energy over the monoclinic's at 0 K, against the heats of that change in hot HfO2 and ZrO2: 28% too high on 2 values (mark 30%); the change is 98% off. This missed our marks.", "Whether the dopants with which one lab found a high remanent polarisation (Y, La, Sr, Ba, Nd, Sm and Er) favour polar over monoclinic HfO2, at 6.25%, more than those with a low one (Al, Ga, In, Mg, Co and Ni): 42 of 42 pairs go the right way. This met our marks. The order within either group wasn't tested.", "Which way HfO2's phases move with more Y, Sr, Ba, Mg or Ce, against experiment: 5 of 6 go the right way. This met our marks. The wrong one is Mg's.", "Other dopants weren't checked, nor the effects of vacancies or strain.", "VASP's r²SCAN+rVV10 differs by 6% on 23 energies (of 36 meV per formula unit on average).", "In undoped crystals, on 33 energies (of 47 meV per formula unit on average), the differences from the RPA are 6% for r²SCAN+rVV10, 33% for r²SCAN, 13% for PBEsol, 35% for LDA and 50% for HSE06.", "A doped cell's stress-free phases are searched twice, the second time harder. So a lower form may remain.", "Another quasi-random arrangement of the dopants changed 84 energies between phases by 24% on average, and 28 meV per formula unit at most."], "energy_over_the_polar_phase_meV_per_formula_unit": {"monoclinic (P2₁/c)": {"r²SCAN+rVV10": -11.4, "r²SCAN": -23.7, "PBEsol": -28.2, "LDA": -15.7, "HSE06": -32.7, "methods_agree_on_the_sign": "yes"}, "antipolar orthorhombic (Pbca)": {"r²SCAN+rVV10": -11.2, "r²SCAN": -5.8, "PBEsol": -8.4, "LDA": -11.5, "HSE06": -2.6, "methods_agree_on_the_sign": "yes"}, "tetragonal (P4₂/nmc)": {"r²SCAN+rVV10": 6.0, "r²SCAN": 7.4, "PBEsol": 8.0, "LDA": -0.3, "HSE06": 8.8, "methods_agree_on_the_sign": "too close to tell"}, "best-oriented polar": {"r²SCAN+rVV10": 0.0, "r²SCAN": 0.0, "PBEsol": 0.0, "LDA": 0.0, "HSE06": 0.0, "methods_agree_on_the_sign": "too close to tell"}}, "lowest_of_these": {"r²SCAN+rVV10": "monoclinic or antipolar (within 2 meV)", "r²SCAN": "monoclinic", "PBEsol": "monoclinic", "LDA": "monoclinic", "HSE06": "monoclinic"}, "changes": {"from": "ZrO2 with La on 6.25% of the cation sites and Nb on 6.25% of the cation sites, stress-free", "the monoclinic (P2₁/c) phase's energy over that of the polar phase in the film's named orientation, in meV per formula unit": {"r²SCAN+rVV10": 3.5, "r²SCAN": 6.7, "PBEsol": 5.0, "LDA": 4.0, "HSE06": 7.6, "methods_agree_on_the_sign": "yes"}, "the antipolar orthorhombic (Pbca) phase's energy over that of the polar phase in the film's named orientation, in meV per formula unit": {"r²SCAN+rVV10": 1.5, "r²SCAN": 2.1, "PBEsol": 1.5, "LDA": 1.1, "HSE06": 2.2, "methods_agree_on_the_sign": "too close to tell"}, "the tetragonal (P4₂/nmc) phase's energy over that of the polar phase in the film's named orientation, in meV per formula unit": {"r²SCAN+rVV10": 4.7, "r²SCAN": 3.2, "PBEsol": 6.1, "LDA": 10.9, "HSE06": 3.4, "methods_agree_on_the_sign": "yes"}, "the polar phase's gap, in eV": {"r²SCAN+rVV10": 0.0, "r²SCAN": 0.0, "PBEsol": 0.0, "LDA": 0.0, "HSE06": 0.0, "methods_agree_on_the_sign": "too close to tell"}, "the polar phase's last filled and first empty levels, in eV": {"HSE06": [0.0, 0.0]}}, "phases": {"polar orthorhombic (Pca2₁)": {"search": "PET-MAD relaxed 17 starts, of which 17 kept this phase, and r²SCAN+rVV10 refined 1.", "r²SCAN+rVV10": {"a_b_c_A": [5.293, 5.097, 5.117], "angles_deg": [89.5, 89.7, 90.0], "volume_per_cation_site_A3": 34.52, "by_element": {"La": {"coordination": 6.9, "bond_A": 2.377, "bader_charge_e": 2.15}, "Zr": {"coordination": 6.7, "bond_A": 2.147, "bader_charge_e": 2.69}, "Nb": {"coordination": 6.3, "bond_A": 2.039, "bader_charge_e": 2.87}, "O": {"coordination": 3.3, "bond_A": 2.143, "bader_charge_e": -1.33}}, "mean_anion_shifts_from_fluorite_A": {"tetragonal_along_a": 0.355, "polar_along_c": 0.277, "antipolar_along_c": 0.267}, "mean_stress_in_the_plane_GPa": 0.0, "rms_shift_from_the_pure_phase_A": 0.11}, "r²SCAN": {"a_b_c_A": [5.312, 5.108, 5.132], "angles_deg": [89.5, 89.7, 90.0]}, "PBEsol": {"a_b_c_A": [5.278, 5.086, 5.105], "angles_deg": [89.5, 89.7, 90.0]}, "LDA": {"a_b_c_A": [5.231, 5.052, 5.065], "angles_deg": [89.5, 89.6, 90.0]}, "gap_eV": {"r²SCAN+rVV10": 3.54, "r²SCAN": 3.56, "PBEsol": 3.12, "LDA": 3.12, "HSE06": 4.63}}, "monoclinic (P2₁/c)": {"search": "PET-MAD relaxed 18 starts, of which 18 kept this phase, and r²SCAN+rVV10 refined 2.", "r²SCAN+rVV10": {"a_b_c_A": [5.293, 5.097, 5.287], "angles_deg": [98.2, 89.9, 90.0], "volume_per_cation_site_A3": 35.3, "by_element": {"La": {"coordination": 6.7, "bond_A": 2.356, "bader_charge_e": 2.14}, "Zr": {"coordination": 6.7, "bond_A": 2.143, "bader_charge_e": 2.68}, "Nb": {"coordination": 6.3, "bond_A": 2.043, "bader_charge_e": 2.87}, "O": {"coordination": 3.3, "bond_A": 2.141, "bader_charge_e": -1.33}}, "mean_stress_in_the_plane_GPa": -0.7}, "r²SCAN": {"a_b_c_A": [5.312, 5.108, 5.332], "angles_deg": [98.5, 89.9, 90.0]}, "PBEsol": {"a_b_c_A": [5.278, 5.086, 5.304], "angles_deg": [98.7, 89.9, 90.0]}, "LDA": {"a_b_c_A": [5.231, 5.052, 5.247], "angles_deg": [98.6, 89.9, 90.0]}, "gap_eV": {"r²SCAN+rVV10": 3.54, "r²SCAN": 3.52, "PBEsol": 3.09, "LDA": 3.11, "HSE06": 4.62}, "last_filled_and_first_empty_levels'_shifts_from_the_polar_phase_eV": {"HSE06": [-0.04, -0.06]}}, "antipolar orthorhombic (Pbca)": {"search": "PET-MAD relaxed 18 starts, of which 18 kept this phase, and r²SCAN+rVV10 refined 2.", "r²SCAN+rVV10": {"a_b_c_A": [5.293, 5.097, 5.067], "volume_per_cation_site_A3": 34.18, "by_element": {"La": {"coordination": 6.9, "bond_A": 2.379, "bader_charge_e": 2.15}, "Zr": {"coordination": 6.8, "bond_A": 2.151, "bader_charge_e": 2.69}, "Nb": {"coordination": 6.7, "bond_A": 2.055, "bader_charge_e": 2.88}, "O": {"coordination": 3.3, "bond_A": 2.147, "bader_charge_e": -1.33}}, "mean_stress_in_the_plane_GPa": 0.0}, "r²SCAN": {"a_b_c_A": [5.312, 5.108, 5.078]}, "PBEsol": {"a_b_c_A": [5.278, 5.086, 5.057]}, "LDA": {"a_b_c_A": [5.231, 5.052, 5.023]}, "gap_eV": {"r²SCAN+rVV10": 3.5, "r²SCAN": 3.49, "PBEsol": 3.08, "LDA": 3.09, "HSE06": 4.59}, "last_filled_and_first_empty_levels'_shifts_from_the_polar_phase_eV": {"HSE06": [-0.05, -0.1]}}, "tetragonal (P4₂/nmc)": {"search": "PET-MAD relaxed 19 starts, of which 19 kept this phase, and r²SCAN+rVV10 refined 3.", "r²SCAN+rVV10": {"a_b_c_A": [5.293, 5.097, 5.119], "angles_deg": [89.9, 89.9, 90.0], "volume_per_cation_site_A3": 34.53, "by_element": {"La": {"coordination": 7.8, "bond_A": 2.416, "bader_charge_e": 2.16}, "Zr": {"coordination": 6.4, "bond_A": 2.147, "bader_charge_e": 2.69}, "Nb": {"coordination": 4.3, "bond_A": 1.92, "bader_charge_e": 2.83}, "O": {"coordination": 3.0, "bond_A": 2.137, "bader_charge_e": -1.33}}, "mean_stress_in_the_plane_GPa": 1.0, "rms_shift_from_the_pure_phase_A": 0.15, "share_of_Hf_and_Zr_with_eight_bonds_of_those_that_vacancies_allow": 0.96}, "r²SCAN": {"a_b_c_A": [5.312, 5.108, 5.131], "angles_deg": [89.9, 89.6, 90.0]}, "PBEsol": {"a_b_c_A": [5.278, 5.086, 5.103], "angles_deg": [89.9, 89.9, 90.0]}, "LDA": {"a_b_c_A": [5.231, 5.052, 5.06]}, "gap_eV": {"r²SCAN+rVV10": 3.74, "r²SCAN": 3.77, "PBEsol": 3.3, "LDA": 3.27, "HSE06": 4.84}, "last_filled_and_first_empty_levels'_shifts_from_the_polar_phase_eV": {"HSE06": [-0.14, 0.06]}}, "best-oriented polar": {"search": "PET-MAD relaxed 18 starts, of which 18 kept this phase, and r²SCAN+rVV10 refined 2.", "r²SCAN+rVV10": {"a_b_c_A": [5.293, 5.097, 5.117], "angles_deg": [89.5, 89.7, 90.0], "volume_per_cation_site_A3": 34.52, "by_element": {"La": {"coordination": 6.9, "bond_A": 2.377, "bader_charge_e": 2.15}, "Zr": {"coordination": 6.7, "bond_A": 2.147, "bader_charge_e": 2.69}, "Nb": {"coordination": 6.3, "bond_A": 2.039, "bader_charge_e": 2.87}, "O": {"coordination": 3.3, "bond_A": 2.143, "bader_charge_e": -1.33}}, "mean_stress_in_the_plane_GPa": 0.0}, "r²SCAN": {"a_b_c_A": [5.312, 5.108, 5.132], "angles_deg": [89.5, 89.7, 90.0]}, "PBEsol": {"a_b_c_A": [5.278, 5.086, 5.105], "angles_deg": [89.5, 89.7, 90.0]}, "LDA": {"a_b_c_A": [5.231, 5.052, 5.065], "angles_deg": [89.5, 89.6, 90.0]}, "gap_eV": {"r²SCAN+rVV10": 3.54, "r²SCAN": 3.56, "PBEsol": 3.12, "LDA": 3.12, "HSE06": 4.63}, "last_filled_and_first_empty_levels'_shifts_from_the_polar_phase_eV": {"HSE06": [0.0, 0.0]}}, "non-polar orthorhombic (Pbcn)": {"not_found": "It wasn't found without stress, so it wasn't tried as a film."}}, "r²SCAN+rVV10_structure_of_the_polar_phase": {"cell_A": [[10.586, 0.0, 0.0], [0.0, 10.195, 0.0], [0.049, 0.092, 10.234]], "fractional_positions": {"La": "0.0063 0.0014 0.0042; 0.5066 0.4997 0.5018", "Zr": "0.0157 0.0082 0.5009; 0.9863 0.2463 0.2535; 0.9867 0.2433 0.7491; 0.0137 0.5085 0.0003; 0.0163 0.5082 0.4998; 0.9837 0.7404 0.2549; 0.9827 0.7388 0.7452; 0.2374 0.0093 0.2495; 0.2355 0.0101 0.7489; 0.2632 0.2410 0.9960; 0.2652 0.2369 0.4962; 0.2348 0.5089 0.7530; 0.2698 0.7414 0.9984; 0.2633 0.7476 0.5030; 0.5165 0.0083 0.0009; 0.5143 0.0074 0.4968; 0.4880 0.2391 0.2473; 0.4841 0.2379 0.7526; 0.5144 0.5076 0.9998; 0.4866 0.7434 0.2488; 0.7365 0.0112 0.2507; 0.7375 0.0092 0.7514; 0.7649 0.2483 0.0031; 0.7691 0.2402 0.5021; 0.7360 0.5120 0.2484; 0.7357 0.5078 0.7507; 0.7649 0.7400 0.9968; 0.7639 0.7424 0.4987", "Nb": "0.2341 0.5099 0.2475; 0.4862 0.7449 0.7498", "O": "0.1400 0.1545 0.1339; 0.1179 0.1437 0.3771; 0.1343 0.1425 0.6240; 0.1273 0.1553 0.8689; 0.0706 0.4192 0.1872; 0.1906 0.4132 0.4185; 0.0725 0.4086 0.6764; 0.1842 0.4129 0.9310; 0.1434 0.6405 0.1292; 0.1129 0.6428 0.3764; 0.1368 0.6413 0.6250; 0.1138 0.6424 0.8761; 0.0794 0.9019 0.2016; 0.1868 0.9126 0.4370; 0.0699 0.9065 0.6788; 0.1955 0.9019 0.9202; 0.3849 0.1154 0.1235; 0.3673 0.0924 0.3748; 0.3844 0.1084 0.6242; 0.3675 0.1038 0.8758; 0.3138 0.3588 0.1803; 0.4280 0.3157 0.4185; 0.3249 0.3517 0.6671; 0.4304 0.3410 0.9297; 0.3853 0.6054 0.1282; 0.3483 0.6160 0.3653; 0.3828 0.6251 0.6409; 0.3681 0.6080 0.8776; 0.3273 0.8493 0.1671; 0.4363 0.8360 0.4301; 0.3257 0.8466 0.6806; 0.4429 0.8368 0.9192; 0.6344 0.1433 0.1239; 0.6158 0.1408 0.3730; 0.6353 0.1374 0.6251; 0.6116 0.1434 0.8771; 0.5669 0.4085 0.1798; 0.6952 0.3997 0.4183; 0.5771 0.4009 0.7004; 0.6847 0.4159 0.9369; 0.6330 0.6431 0.1217; 0.6251 0.6545 0.3684; 0.6347 0.6533 0.6351; 0.6104 0.6480 0.8726; 0.5714 0.9097 0.1789; 0.6834 0.9122 0.4317; 0.5638 0.9008 0.6841; 0.6857 0.9127 0.9306; 0.8749 0.1228 0.1379; 0.8680 0.1072 0.3797; 0.8886 0.1064 0.6278; 0.8543 0.1217 0.8694; 0.8262 0.3547 0.1738; 0.9417 0.3386 0.4322; 0.8223 0.3445 0.6753; 0.9384 0.3409 0.9304; 0.8868 0.6142 0.1238; 0.8669 0.6050 0.3753; 0.8839 0.6067 0.6226; 0.8638 0.5964 0.8754; 0.8259 0.8517 0.1682; 0.9317 0.8407 0.4292; 0.8170 0.8452 0.6740; 0.9234 0.8235 0.9125"}}, "run_times": ["one phase's search with PET-MAD, and its r²SCAN+rVV10 relaxations in our DFT code, 10 runs (96 atoms): 194 to 1,108 s each on 8 vCPUs (AMD EPYC, Intel Xeon).", "tighter r²SCAN+rVV10 relaxations of the phases in our DFT code, 6 runs (96 atoms): 50 to 106 s each on 8 vCPUs (AMD EPYC 9755, Intel Xeon).", "one phase's r²SCAN+rVV10 relaxations in our DFT code as a clamped film, with starts and steps from PET-MAD, 5 runs (96 atoms): 191 to 379 s each on 8 vCPUs (AMD EPYC, AMD EPYC 9755, Intel Xeon).", "r²SCAN+rVV10 single points in our DFT code, with a search for lower electronic states and Bader charges (96 atoms): 1,476 s on 8 vCPUs (AMD EPYC 9755).", "the phases, bands and saddle relaxed again in r²SCAN, in our DFT code, with steps from PET-MAD (96 atoms): 3,393 s on 8 vCPUs (AMD EPYC 9755).", "tighter r²SCAN relaxations of the phases in our DFT code (96 atoms): 386 s on 8 vCPUs (AMD EPYC 9755).", "r²SCAN single points in our DFT code, with a search for lower electronic states (96 atoms): 730 s on 8 vCPUs (AMD EPYC 9755).", "the phases, bands and saddle relaxed again in PBEsol, in our DFT code, with steps from PET-MAD (96 atoms): 1,289 s on 8 vCPUs (AMD EPYC 9755).", "tighter PBEsol relaxations of the phases in our DFT code (96 atoms): 207 s on 8 vCPUs (AMD EPYC 9755).", "PBEsol single points in our DFT code, with a search for lower electronic states (96 atoms): 201 s on 8 vCPUs (AMD EPYC 9755).", "the phases, bands and saddle relaxed again in LDA, in our DFT code, with steps from PET-MAD (96 atoms): 1,362 s on 8 vCPUs (AMD EPYC 9755).", "tighter LDA relaxations of the phases in our DFT code (96 atoms): 214 s on 8 vCPUs (AMD EPYC 9755).", "LDA single points in our DFT code, with a search for lower electronic states (96 atoms): 195 s on 8 vCPUs (AMD EPYC 9755).", "HSE06 single points in our DFT code, with a search for lower electronic states (96 atoms): 66 s on one H100."]}